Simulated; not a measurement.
{"material": "amorphous SiO₂/largely crystalline HfO₂ with an oxide layer of 75% Ti and 25% Sr", "family": "dipole layers between amorphous silica and largely crystalline hafnia", "design": {"dopant": "Ti", "codopant": "Sr", "share": 25}, "added_cations_1e14_per_cm2": {"Sr": 1.81, "Ti": 5.44}, "method": "Learned potentials made this structure. NEP89 quenched the two films, and PET-MAD relaxed them, and then, with every mass set to 25 u, melted the middle of the stack at 5000 K, held it at 3200 K for 4.5 ps, cooled it to 1400 K in 9 ps and then to 100 K, and relaxed it. r²SCAN at 500 eV (PAW, Γ point, dipole correction) then relaxed it for up to 12 steps, towards 0.12 eV/Å. Atoms tagged 0 stayed where the potentials put them, and those tagged 2 moved as one body. The undoped stacks' and crystalline oxides' values were calculated beforehand in the DFT code, with the same PAW files. A threshold shift is the vacuum step of a blank, which is the same stack with a layer of HfO₂, less this stack's.", "check_against_measurements": "This method missed its check: for six elements, differences between mean shifts were 0.32 V off, where 0.25 was allowed and predicting no change gives 0.44. That supports a large change's direction, and not its size. The other quantities are unchecked. Measured with Sr alone, in other stacks: the most negative of five caps of unknown dose (Kirsch et al., Applied Physics Letters, 2008), whose shifts were 0.25 to 0.6 V in size (Sivasubramani et al., VLSI Symposium 2007). Measured with Ti alone, in other stacks: about +0.25 V for 1 nm of its oxide (Maeng et al., Applied Physics Letters 96, 082905, 2010).", "limits": "There is no silicon channel, gate metal or fixed charge, and the layer was put at the interface by hand. The potentials have no explicit long-range electrostatics. PET-MAD's energies favour large dipoles more than r²SCAN's do, so it probably exaggerates differences between layers. The slab's free faces can set its gap. The melt's height is fixed by an assumed volume for each oxide, which the added thickness mostly repeats.", "note": "This is one small glass. Its step scatters from glass to glass by 0.6 to 1.2 V, depending on the layer, so only the mean of many is a prediction. A state's shares are as the DFT code divides it among the atoms, and another division would give other shares.", "zero_of_the_shifts": "The blank only adds HfO₂ to HfO₂, which should shift nothing, yet its vacuum step lies 0.26 ± 0.05 V from that of the stack with no layer, for an unknown cause. So the zero of these shifts is unsure by about that much, and those from the blank were mostly more negative than the measured ones.", "threshold_shift_of_all_cells_V": {"mean": -0.443, "standard_error": 0.079, "cells": 128, "mean_from_the_stack_with_no_layer": -0.178}, "r2SCAN": {"vacuum_step_hafnia_less_silica_eV": -1.669, "slab_gap_eV": 3.398, "highest_filled_state_shares": {"O": 0.94, "Si": 0.03, "Hf": 0.0, "Ti": 0.02, "Sr": 0.0}, "lowest_empty_state_shares": {"O": 0.21, "Si": 0.0, "Hf": 0.05, "Ti": 0.74, "Sr": 0.0}, "threshold_shift_V": 0.076, "largest_force_left_eV_per_angstrom": 0.068, "dopants": {"Sr": {"effective_coordination_number": 5.96, "oxygen_bond_angstrom": 2.555, "share_of_its_oxygens_on_Si": 0.33, "share_of_its_oxygens_on_Hf": 0.58}, "Ti": {"effective_coordination_number": 4.59, "oxygen_bond_angstrom": 1.88, "share_of_its_oxygens_on_Si": 0.29, "share_of_its_oxygens_on_Hf": 0.58}}, "Si_O_Si_bridges": 43, "oxygens_on_one_Si": 10, "O_O_bonds": 0}, "structure_from_the_learned_potentials": {"cell_angstrom": [10.5, 10.5, 29.0], "elements": "O O O Si O Si O Si O O O Si Si O Si O Si O O Si O O O Si Si O O O Si Si O Si O Si O Si O Si O Si O O Si O Si O O O O Si O O O O O O O O O O Si O Si O Si O O O O O Si O O O O O Hf O Hf Hf Hf Hf O O O O Hf O O Hf O O Hf O O Hf O O Hf O O O Hf O O O O Hf O Hf Hf O O O Hf O Hf O Hf O Hf O O Hf O O O O O O O O O O Hf Hf O Hf O Hf O O Hf O O Ti O Sr Sr O O Ti Ti Ti O O O O Ti Ti O O O O O O", "tags": "0001011001011100000101101101110001101010100110110100101011000011010100011111211122112121222222122211211121212212221112121112222121121121221221121111111111111111111111", "positions_angstrom": [[5.747, 2.725, 7.697], [1.735, 3.892, 5.728], [0.318, 4.396, 7.875], [6.385, 2.912, 9.178], [6.294, 5.914, 7.557], [7.814, 2.677, 15.802], [1.832, 3.858, 10.078], [0.259, 4.372, 6.248], [9.318, 0.576, 5.467], [7.698, 4.086, 14.88], [5.131, 6.697, 5.461], [10.151, 8.714, 11.792], [0.756, 4.845, 9.34], [9.216, 2.56, 11.986], [8.843, 1.992, 6.127], [10.344, 5.91, 5.844], [7.461, 5.685, 8.659], [9.013, 8.357, 6.107], [1.593, 8.544, 7.831], [7.891, 6.474, 11.752], [6.5, 4.325, 5.506], [5.61, 9.358, 9.971], [9.875, 10.294, 12.196], [5.953, 2.95, 6.108], [1.554, 7.979, 9.371], [4.838, 1.532, 13.599], [3.918, 0.04, 8.694], [9.906, 4.582, 10.211], [9.724, 4.097, 11.739], [4.267, 8.983, 9.075], [9.634, 3.344, 5.637], [9.035, 6.769, 6.309], [1.346, 0.962, 8.499], [1.766, 3.252, 11.596], [6.801, 0.314, 12.043], [6.416, 5.857, 5.928], [0.403, 8.623, 10.332], [2.049, 9.017, 6.348], [5.439, 3.522, 10.348], [10.226, 0.905, 8.53], [7.376, 6.316, 10.198], [4.352, 7.884, 7.8], [3.193, 3.701, 6.456], [1.298, 6.37, 9.359], [6.523, 4.997, 13.996], [0.735, 9.336, 5.491], [3.038, 8.353, 9.96], [5.817, 5.726, 15.261], [9.304, 1.963, 7.696], [5.951, 0.364, 10.629], [8.743, 6.346, 7.881], [9.842, 10.011, 7.803], [5.794, 3.889, 13.114], [4.4, 3.028, 5.543], [8.763, 7.85, 11.788], [3.531, 5.275, 6.937], [7.005, 2.684, 17.293], [1.157, 1.735, 11.628], [7.236, 1.981, 5.792], [2.794, 10.474, 6.456], [9.833, 9.723, 6.203], [7.792, 6.409, 5.353], [10.1, 1.242, 11.519], [6.786, 1.38, 9.625], [3.943, 6.858, 6.564], [9.686, 1.009, 10.003], [7.516, 4.09, 8.976], [8.84, 5.249, 12.38], [2.828, 7.73, 5.75], [3.059, 2.506, 7.579], [2.815, 0.906, 7.808], [8.46, 6.95, 15.714], [0.238, 0.258, 18.063], [4.036, 5.314, 17.745], [7.178, 5.304, 17.692], [3.937, 2.759, 17.992], [0.459, 5.602, 23.216], [9.392, 5.456, 19.287], [0.501, 1.291, 16.22], [1.37, 8.859, 14.635], [2.21, 8.266, 22.112], [7.457, 5.602, 23.216], [7.582, 0.01, 18.148], [7.377, 7.776, 18.13], [7.459, 6.854, 21.633], [5.675, 5.514, 19.728], [9.208, 8.265, 22.115], [2.163, 0.321, 19.764], [7.456, 4.13, 21.829], [5.705, 3.015, 22.118], [0.457, 9.381, 21.829], [9.206, 4.454, 23.644], [7.459, 0.35, 23.222], [7.456, 1.604, 21.641], [1.843, 2.103, 15.051], [0.458, 0.349, 23.223], [5.712, 9.703, 23.644], [2.208, 4.452, 23.646], [3.411, 0.908, 14.899], [3.249, 7.7, 17.739], [7.46, 9.383, 21.825], [9.194, 2.328, 19.876], [7.684, 6.426, 19.546], [10.409, 10.127, 15.18], [5.703, 1.646, 23.595], [5.072, 0.023, 15.607], [2.206, 6.894, 23.584], [0.613, 1.675, 19.495], [5.708, 6.897, 23.586], [3.956, 5.602, 23.214], [7.384, 1.559, 19.358], [3.954, 4.129, 21.826], [9.206, 9.701, 23.647], [9.209, 1.644, 23.595], [2.069, 9.399, 18.3], [2.204, 10.24, 16.341], [3.885, 6.66, 19.485], [2.205, 1.642, 23.597], [0.368, 6.752, 19.574], [5.705, 4.456, 23.64], [3.973, 1.315, 19.524], [5.784, 0.368, 19.856], [5.814, 2.862, 19.842], [2.206, 3.012, 22.121], [0.457, 6.854, 21.631], [3.958, 6.855, 21.631], [2.21, 9.7, 23.642], [3.116, 9.714, 13.963], [9.21, 6.895, 23.588], [3.492, 7.313, 14.96], [0.574, 8.021, 18.097], [0.458, 1.602, 21.639], [2.08, 5.45, 19.359], [2.288, 8.03, 20.034], [9.206, 3.014, 22.12], [5.624, 4.126, 18.226], [3.955, 1.603, 21.639], [5.71, 8.266, 22.112], [1.068, 2.703, 17.791], [3.96, 0.349, 23.222], [3.962, 9.382, 21.828], [9.174, 7.899, 20.077], [5.907, 9.344, 18.386], [0.458, 4.129, 21.829], [9.42, 2.578, 16.048], [4.834, 2.803, 11.946], [4.617, 1.167, 11.076], [10.128, 5.141, 15.311], [9.18, 8.999, 17.05], [0.693, 4.166, 12.464], [6.077, 9.012, 13.838], [6.929, 6.694, 16.466], [6.303, 0.4, 13.826], [2.704, 6.546, 16.384], [6.798, 6.277, 12.949], [1.073, 7.218, 15.714], [5.679, 8.219, 16.529], [4.049, 10.199, 18.241], [4.789, 8.745, 14.992], [2.414, 3.995, 18.154], [3.174, 3.369, 12.303], [0.619, 8.16, 12.955], [1.824, 4.875, 16.596], [2.276, 2.854, 19.99], [5.428, 8.098, 19.891], [7.41, 1.393, 14.889]]}, "structure_after_r2SCAN": {"cell_angstrom": [10.5, 10.5, 29.0], "elements": "O O O Si O Si O Si O O O Si Si O Si O Si O O Si O O O Si Si O O O Si Si O Si O Si O Si O Si O Si O O Si O Si O O O O Si O O O O O O O O O O Si O Si O Si O O O O O Si O O O O O Hf O Hf Hf Hf Hf O O O O Hf O O Hf O O Hf O O Hf O O Hf O O O Hf O O O O Hf O Hf Hf O O O Hf O Hf O Hf O Hf O O Hf O O O O O O O O O O Hf Hf O Hf O Hf O O Hf O O Ti O Sr Sr O O Ti Ti Ti O O O O Ti Ti O O O O O O", "tags": "0001011001011100000101101101110001101010100110110100101011000011010100011111211122112121222222122211211121212212221112121112222121121121221221121111111111111111111111", "positions_angstrom": [[5.747, 2.725, 7.697], [1.735, 3.892, 5.728], [0.318, 4.396, 7.875], [6.386, 2.92, 9.157], [6.294, 5.914, 7.557], [7.921, 2.677, 15.619], [1.831, 3.886, 10.091], [0.259, 4.372, 6.248], [9.318, 0.576, 5.467], [7.734, 4.067, 14.71], [5.131, 6.697, 5.461], [10.157, 8.732, 11.733], [0.754, 4.857, 9.336], [9.196, 2.574, 11.979], [8.843, 1.992, 6.127], [10.344, 5.91, 5.844], [7.461, 5.685, 8.659], [9.013, 8.357, 6.107], [1.593, 8.544, 7.831], [7.891, 6.51, 11.721], [6.5, 4.325, 5.506], [5.628, 9.351, 9.932], [9.882, 10.297, 12.173], [5.953, 2.95, 6.108], [1.557, 7.988, 9.364], [4.966, 1.591, 13.5], [3.918, 0.04, 8.694], [9.898, 4.588, 10.193], [9.703, 4.106, 11.713], [4.266, 8.982, 9.068], [9.634, 3.344, 5.637], [9.035, 6.769, 6.309], [1.346, 0.962, 8.499], [1.755, 3.269, 11.602], [6.883, 0.343, 11.927], [6.416, 5.857, 5.928], [0.388, 8.672, 10.267], [2.049, 9.017, 6.348], [5.373, 3.525, 10.261], [10.226, 0.905, 8.53], [7.365, 6.332, 10.18], [4.352, 7.884, 7.8], [3.193, 3.701, 6.456], [1.285, 6.383, 9.36], [6.542, 4.984, 13.883], [0.735, 9.336, 5.491], [3.039, 8.356, 9.959], [5.795, 5.631, 15.169], [9.304, 1.963, 7.696], [5.968, 0.363, 10.563], [8.743, 6.346, 7.881], [9.842, 10.011, 7.803], [5.842, 3.919, 12.943], [4.4, 3.028, 5.543], [8.768, 7.876, 11.749], [3.531, 5.275, 6.937], [7.11, 2.679, 17.089], [1.136, 1.758, 11.619], [7.236, 1.981, 5.792], [2.794, 10.474, 6.456], [9.833, 9.723, 6.203], [7.792, 6.409, 5.353], [10.083, 1.254, 11.511], [6.797, 1.391, 9.575], [3.943, 6.858, 6.564], [9.676, 1.028, 9.996], [7.516, 4.09, 8.976], [8.837, 5.278, 12.345], [2.828, 7.73, 5.75], [3.059, 2.506, 7.579], [2.815, 0.906, 7.808], [8.503, 6.92, 15.455], [0.308, 0.257, 17.814], [4.117, 5.318, 17.508], [7.295, 5.288, 17.473], [4.027, 2.751, 17.696], [0.546, 5.589, 22.94], [9.499, 5.456, 18.997], [0.566, 1.27, 15.964], [1.532, 8.818, 14.44], [2.297, 8.254, 21.836], [7.544, 5.59, 22.94], [7.673, 0.007, 17.88], [7.45, 7.768, 17.877], [7.546, 6.842, 21.357], [5.758, 5.515, 19.472], [9.295, 8.253, 21.839], [2.246, 0.333, 19.509], [7.543, 4.118, 21.553], [5.792, 3.002, 21.842], [0.544, 9.369, 21.553], [9.293, 4.442, 23.368], [7.546, 0.338, 22.946], [7.543, 1.592, 21.365], [1.899, 2.094, 14.806], [0.545, 0.337, 22.947], [5.799, 9.691, 23.368], [2.295, 4.44, 23.37], [3.486, 0.931, 14.726], [3.32, 7.69, 17.463], [7.548, 9.371, 21.549], [9.28, 2.324, 19.609], [7.787, 6.414, 19.286], [10.533, 10.072, 14.976], [5.79, 1.634, 23.319], [5.162, 0.009, 15.417], [2.293, 6.882, 23.308], [0.694, 1.678, 19.224], [5.795, 6.885, 23.31], [4.044, 5.59, 22.938], [7.469, 1.561, 19.084], [4.041, 4.117, 21.55], [9.293, 9.689, 23.371], [9.296, 1.632, 23.319], [2.145, 9.405, 18.058], [2.308, 10.243, 16.108], [3.97, 6.663, 19.218], [2.292, 1.63, 23.321], [0.458, 6.754, 19.301], [5.792, 4.444, 23.364], [4.058, 1.32, 19.255], [5.87, 0.371, 19.577], [5.886, 2.86, 19.574], [2.293, 3.0, 21.845], [0.544, 6.842, 21.355], [4.045, 6.842, 21.355], [2.297, 9.688, 23.366], [3.204, 9.798, 13.71], [9.297, 6.883, 23.312], [3.497, 7.42, 14.677], [0.65, 8.044, 17.844], [0.544, 1.59, 21.363], [2.143, 5.454, 19.056], [2.376, 8.028, 19.762], [9.293, 3.002, 21.844], [5.708, 4.141, 17.973], [4.042, 1.591, 21.363], [5.798, 8.254, 21.836], [1.169, 2.683, 17.516], [4.047, 0.337, 22.946], [4.049, 9.37, 21.552], [9.256, 7.893, 19.798], [5.987, 9.356, 18.121], [0.545, 4.117, 21.553], [9.529, 2.61, 15.819], [4.824, 2.811, 11.865], [4.631, 1.145, 11.032], [10.245, 5.134, 15.043], [9.261, 8.978, 16.798], [0.668, 4.183, 12.46], [6.158, 9.024, 13.609], [6.996, 6.68, 16.256], [6.392, 0.417, 13.699], [2.826, 6.509, 16.119], [6.789, 6.316, 12.901], [1.178, 7.169, 15.52], [5.745, 8.192, 16.282], [4.125, 10.2, 17.99], [4.867, 8.767, 14.757], [2.503, 3.981, 17.874], [3.165, 3.361, 12.308], [0.674, 8.121, 12.821], [1.96, 4.829, 16.285], [2.373, 2.86, 19.712], [5.497, 8.105, 19.613], [7.546, 1.352, 14.758]]}, "run_times": ["melt and quench of 2 cells with the learned potential PET-MAD, 64 runs (166 atoms): 2,059 to 6,243 s each on 4 vCPUs (AMD EPYC, Intel Xeon).", "r²SCAN relaxation, 128 runs (166 atoms): 95 to 902 s each on 16 vCPUs (AMD EPYC, Intel Xeon).", "HSE06 single point, 4 runs (166 atoms): 474 to 616 s each on 16 vCPUs (AMD EPYC)."]}